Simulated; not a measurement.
{"formula": "K3La2ScS6", "space_group": "C2/m", "property": "relaxed structure and formation energy", "method": {"name": "r²SCAN+rVV10", "program": "dft"}, "notes": ["A learned potential took the relaxation's first steps, and DFT finished it. No distortion of lower symmetry was looked for, except any that an order of spins or orbitals brings, so the crystal may be unstable against one.", "The hull is built from a list of measured and predicted phases of these elements, in the same method. Most of those were relaxed by a learned potential and then loosely by DFT, which in a few left the potential's cell as it was.", "In our tests the cohesive energies of 22 transition metals missed by 0.4 eV per atom on average, and a compound carries its elements' errors in proportion.", "A label such as K1 counts that element's sites, in the structure's order.", "The formation energy is relative to bcc K, double hcp La, hcp Sc (ferromagnetic in r²SCAN+rVV10, unlike the real metal; the moments lower that metal by about 40 meV per Sc atom) and orthorhombic S₈.", "Our list of phases has no other structure of this formula, so none was compared.", "The gap in r²SCAN+rVV10 is typically 20 to 30% too narrow, by our tests."], "values": {"formation_energy_eV_per_atom": -2.127, "energy_above_hull_meV_per_atom": 28, "cohesive_energy_eV_per_atom": 4.95, "band_gap_eV": 2.65, "gap_is_direct": false, "least_direct_gap_eV": 2.86, "density_g_per_cm3": 3.28, "volume_Å3_per_atom": 26.71, "magnetic_order": "none", "dimensions_of_bonding": 3, "is_polar": false, "nearest_neighbours_Å": {"Sc–S": 2.66, "La–S": 2.88, "K–S": 3.14}, "neighbours": {"K1": "6 S (4 at 3.14 and 2 at 3.34 Å) [KS₆ octahedron, angles 75 to 105°]", "K2": "6 S (2 at 3.14, 2 at 3.16 and 2 at 3.31 Å) [KS₆ octahedron, angles 75 to 101°]", "La": "6 S (2 at 2.88 and 4 at 2.89 Å) [LaS₆ octahedron, angles 80 to 96°]", "Sc": "6 S at 2.66 Å [ScS₆ octahedron]", "S1": "1 Sc at 2.66 Å, 2 La at 2.88 Å and 3 K (2 at 3.16 and 1 at 3.34 Å)", "S2": "1 Sc at 2.66 Å, 2 La at 2.89 Å and 3 K (2 at 3.14 and 1 at 3.31 Å)"}, "lowest_mixture_of_other_formulas": [{"formula": "KLaS2", "space_group": "R-3m", "share_of_atoms": 0.667, "formation_energy_eV_per_atom": -2.205, "structure_is_from": "the Materials Project"}, {"formula": "KScS2", "space_group": "R-3m", "share_of_atoms": 0.333, "formation_energy_eV_per_atom": -2.056}], "energy_above_that_mixture_meV_per_atom": 28}, "structure": {"cell": {"a": 7.142, "b": 12.373, "c": 7.638, "beta": 108.26}, "sites": [["K", "2a", 0, 0, 0], ["K", "4g", 0, 0.3313, 0], ["La", "4h", 0, 0.1665, 0.5], ["Sc", "2d", 0, 0.5, 0.5], ["S", "4i", 0.2598, 0, 0.7048], ["S", "8j", 0.2232, 0.3453, 0.7053]], "relaxed_in": "r²SCAN+rVV10", "before_relaxation": {"source": "a calculated one from the Alexandria database", "space_group": "C2/m", "cell": {"a": 7.184, "b": 12.445, "c": 7.746, "beta": 108.1}, "sites": [["K", "2a", 0, 0, 0], ["K", "4g", 0, 0.3326, 0], ["La", "4h", 0, 0.1666, 0.5], ["Sc", "2d", 0, 0.5, 0.5], ["S", "4i", 0.2578, 0, 0.7011], ["S", "8j", 0.2225, 0.345, 0.7022]]}}, "notes_on_the_results": {"notes": ["Through its 6 S, La shares edges with 3 La and 3 Sc. Through its 6 S, Sc shares edges with 6 La. That count leaves out K.", "No moments survive from a start with parallel spins.", "The band gap is indirect, from Γ to the zone-boundary point k = (0, 1, 0). The least direct gap lies at the zone-boundary point k = (0.5, 0.5, −0.5). Here k is in the reciprocal axes of the conventional cell."], "on_the_method": {"known_error": "On compounds with a large volume per atom in our tests, it missed measured formation enthalpies by 0.06 eV per atom and volumes by 1.7% on average. Its competing phases and elements may have used any of our builds. Put on one zero, their energies agreed within 0.13 meV per atom in nine of ten, but about one magnetic run in fifty ended in another state."}}, "run_times": {"relaxation_and_ground_state": ["The learned potential PET-MAD, first guess at the structure, which DFT may not use (12 atoms): 13 s on 4 vCPUs (AMD EPYC).", "r²SCAN+rVV10 single point (12 atoms, 30 k-points, spin-polarised): 21 s on 4 vCPUs (Intel Xeon).", "r²SCAN+rVV10 single point (12 atoms, 135 k-points): 9 s on 16 vCPUs (Intel Xeon).", "r²SCAN+rVV10 relaxation (12 atoms, 30 k-points, 4 steps): 6 s on 16 vCPUs (Intel Xeon).", "r²SCAN+rVV10 single point with band energies (12 atoms, 30 k-points, bands at 77 k-points): 15 s on 16 vCPUs (Intel Xeon).", "r²SCAN+rVV10 single point with band energies (12 atoms, 30 k-points, bands at 18 k-points): 11 s on 4 vCPUs (Intel Xeon).", "Together these used 11 vCPU-minutes."]}}